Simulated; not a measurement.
{"formula": "Ba3GeS5", "space_group": "Pnma", "property": "Seebeck coefficient against doping and temperature", "of": {"carriers": "holes"}, "method": {"name": "Boltzmann equation at a constant relaxation time, on HSE06's bands with spin–orbit coupling, as our own script fitted them to its levels and r²SCAN's", "program": "The DFT code and BoltzTraP2 26.3.1", "known_error": "In our only tests with gaps over 1 eV in r²SCAN, on three oxides and TiCoSb, whose gaps reach 2.2 eV, it fell short of all 14 measured coefficients, typically by a third. Our checks add no k-points between the lines that a note describes, so a value can occasionally be off by several times what they show, above all where many bands cross near an edge, as in a supercell."}, "notes": ["Each mass is that of one parabolic band with as many holes and the same conductivity or Seebeck coefficient.", "The values without an axis are for grains of all orientations side by side.", "While one sign of carrier conducts, the coefficient depends on how the relaxation time changes with energy, and not on its length. The second set of values has scattering in proportion to the density of states, which in doped crystals missed measurements by more, nearly always falling short, and sometimes had the wrong sign.", "The highest power factor is sought among the dopings of 10¹⁷ to 10²¹ per cm³ that give the coefficient the carriers' own sign, and leave the Fermi level within 0.5 eV of the gap.", "Doping only moves the Fermi level in the static crystal's bands, which is crude at 10²¹ per cm³. Phonon drag and polarons are left out, and whether the crystal can be so doped or so heated isn't calculated.", "The remaining notes are on the crystal's structure and ground state.", "The gap in r²SCAN+rVV10 is typically 20 to 30% too narrow, by our tests."], "structure": {"cell": {"a": 12.001, "b": 9.564, "c": 8.599}, "sites": [["Ba", "4c", 0.0203, 0.25, 0.1128], ["Ba", "8d", 0.182, 0.0179, 0.5761], ["Ge", "4c", 0.4008, 0.25, 0.8054], ["S", "4c", 0.2188, 0.25, 0.8493], ["S", "4c", 0.2657, 0.25, 0.3182], ["S", "4c", 0.4988, 0.25, 0.0201], ["S", "8d", 0.0557, 0.5593, 0.1801]], "relaxed_in": "r²SCAN+rVV10", "starting_structure": "a measured one from the Crystallography Open Database"}, "values": {"net_doping_per_cm3": [1e+18, 1e+19, 1e+20, 1e+21], "seebeck_coefficient_microvolt_per_K": {"300 K": [605, 408, 227, 91], "600 K": [715, 517, 321, 137], "900 K": [759, 561, 363, 170]}, "seebeck_coefficient_with_scattering_by_density_of_states_microvolt_per_K": {"300 K": [507, 310, 126, 22], "600 K": [633, 435, 242, 86], "900 K": [700, 502, 306, 128]}, "seebeck_coefficient_by_axis_microvolt_per_K": {"a": {"300 K": [604, 407, 225, 82], "600 K": [704, 506, 309, 121], "900 K": [741, 543, 344, 147]}, "b": {"300 K": [623, 427, 253, 142], "600 K": [771, 572, 377, 195], "900 K": [819, 620, 423, 228]}, "c": {"300 K": [599, 403, 223, 100], "600 K": [728, 530, 336, 160], "900 K": [780, 581, 384, 193]}}, "conductivity_over_relaxation_time_1e18_per_ohm_m_s": {"300 K": [0.015, 0.15, 1.3, 8.2], "600 K": [0.0083, 0.083, 0.8, 6.3], "900 K": [0.0061, 0.061, 0.59, 5.1]}, "conductivity_over_relaxation_time_by_axis_1e18_per_ohm_m_s": {"a": {"300 K": [0.034, 0.34, 3.1, 18], "600 K": [0.018, 0.18, 1.8, 13], "900 K": [0.012, 0.12, 1.2, 9.9]}, "b": {"300 K": [0.0036, 0.036, 0.33, 2.6], "600 K": [0.0028, 0.028, 0.28, 2.7], "900 K": [0.0027, 0.027, 0.27, 2.7]}, "c": {"300 K": [0.0068, 0.067, 0.59, 3.5], "600 K": [0.0039, 0.039, 0.37, 3.1], "900 K": [0.0031, 0.031, 0.3, 2.7]}}, "fermi_level_below_the_valence_band_top_eV": {"300 K": [-0.11, -0.05, 0.01, 0.1], "600 K": [-0.31, -0.19, -0.07, 0.07], "900 K": [-0.53, -0.35, -0.17, 0.03]}, "conductivity_mass_in_electron_masses": {"300 K": [1.9, 1.9, 2.1, 3.4], "600 K": [3.4, 3.4, 3.5, 4.5], "900 K": [4.6, 4.7, 4.7, 5.5]}, "seebeck_mass_in_electron_masses": {"300 K": [2.4, 2.4, 2.6, 3.2], "600 K": [2.8, 2.8, 2.8, 2.7], "900 K": [2.6, 2.6, 2.6, 2.4]}, "highest_power_factor_over_relaxation_time_1e10_W_per_m_K2_s": {"300 K": 8.4, "600 K": 13, "900 K": 15}, "doping_at_that_power_factor_per_cm3": {"300 K": 4e+20, "600 K": 6e+20, "900 K": 8e+20}, "seebeck_coefficient_at_that_power_factor_microvolt_per_K": {"300 K": 142, "600 K": 182, "900 K": 188}, "gap_of_these_bands_eV": 3.15}, "ground_state": {"method": "r²SCAN+rVV10", "program": "dft", "energy_above_hull_meV_per_atom": 0, "magnetic_order": "none"}, "notes_on_the_results": {"notes": ["The bands are r²SCAN's, corrected by a fit to HSE06's own levels at 34 k-points. Near the edges the fit misses a point that is left out of it by about 3 meV, on average.", "The bands have a gap of 3.15 eV.", "The sums count the calculated bands' states within 1.2 eV of the band edges, with BoltzTraP2's limit on the Fermi function's argument (fd._FD_XMAX) set to 60. For the second set, our script finds the mean squared velocity at each energy in bins of 0.005 meV, on up to eight randomly shifted k-meshes.", "BoltzTraP2 interpolated the bands from 231 k-points that symmetry leaves distinct, and misses further points near the edges by about 2 meV. The crystal's lattice planes lie up to 12.0 Å apart, so each k-point near a band edge was put on a line of 12 across the zone, at right angles to those planes. As a check, the sums were repeated with lines of half as many, and with a Fourier series that is smoother from one line to the next, each time with other random shifts. That changes the given tables of Seebeck coefficients and conductivities by 1% or less, with a coefficient's size taken as at least 86 μV/K and at most 500."]}, "run_times": {"this_property": ["r²SCAN single point, 2 runs (36 atoms): 38 s (12 k-points) and 39 s (54 k-points) on 4 vCPUs (Intel Xeon).", "r²SCAN single point with band energies, 3 runs (36 atoms, 12 k-points): from 29 s (bands at 7 k-points) to 73 s (bands at 15 k-points) on 4 vCPUs, summing to 2.8 min.", "r²SCAN+SOC single point with band energies, 6 runs (36 atoms, 12 k-points): from 63 s (bands at 10 k-points) to 4.5 min (bands at 46 k-points) on 16 vCPUs (Intel Xeon), summing to 13 min.", "Gaussian-process model of a hybrid's correction to the bands, 3 runs: 1 to 2 s each on 4 vCPUs (AMD EPYC), summing to 5 s.", "HSE06+SOC single point with band energies, 5 runs (36 atoms, 4 k-points, bands at 6 k-points, light settings): 3.9 to 6.6 min each on 32 vCPUs (Intel Xeon), summing to 24 min.", "r²SCAN+SOC single point with band energies, 3 runs (36 atoms, 12 k-points): from 3.4 min (bands at 44 k-points) to 5.5 min (bands at 43 k-points) on 16 vCPUs (Intel Xeon), summing to 14 min.", "BoltzTraP2, band interpolation and Boltzmann transport, 3 runs (36 atoms, 24 bands): from 28 s (174 irreducible k-points) to 33 s (231 irreducible k-points) on 4 vCPUs (AMD EPYC), summing to 92 s.", "Together these used 21 vCPU-hours."]}}